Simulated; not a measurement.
{"material": "amorphous Ge₂₈As₂₆Sb₁₅Se₃₁", "nominal_atomic_percent": {"As": 26.0, "Ge": 28.0, "Sb": 15.0, "Se": 31.0}, "how_its_cells_were_made": "A learned potential (a NEP) cooled 6 melts of about 100 atoms (starting temperature 1200 K) at 0.7 K/ps, under 0.3 GPa, and another, PET-MAD, annealed them. VASP, in r²SCAN+rVV10 without spin, then relaxed each glass's atoms and volume at 0 K. The melts were cooled under a load, which was chosen to bring six trial glasses near their measured densities. So fast a quench leaves more disorder than a real glass has, and the composition may really crystallise or unmix.", "cell": "Number 2 of 6. One cell's values scatter about the glass's.", "atoms_in_the_cell": {"As": 27, "Ge": 29, "Sb": 15, "Se": 32}, "structure": {"method": "A learned potential's quench, last relaxed in r²SCAN+rVV10 by our DFT code.", "cubic_cell_side_angstrom": 14.184, "positions_angstrom": {"As": [[8.95, 13.21, 11.17], [10.09, 8.43, 6.05], [11.2, 0.25, 4.49], [13.17, 11.04, 6.4], [13.37, 13.46, 1.11], [3.55, 0.87, 11.63], [0.9, 0.53, 2.62], [3.24, 13.05, 10.07], [10.71, 3.72, 6.23], [2.52, 11.49, 12.82], [5.65, 5.54, 1.83], [14.11, 0.65, 13.36], [2.12, 4.08, 9.35], [3.69, 4.93, 11.16], [13.71, 6.3, 9.83], [6.36, 6.32, 5.34], [12.41, 7.46, 8.12], [9.73, 2.25, 4.42], [8.83, 8.11, 3.89], [11.35, 11.02, 9.89], [1.13, 10.34, 9.37], [10.67, 0.25, 10.02], [7.09, 4.59, 3.71], [0.83, 13.07, 4.41], [12.16, 2.23, 7.63], [6.07, 2.15, 9.51], [5.45, 14.05, 12.84]], "Ge": [[2.13, 13.86, 13.25], [3.39, 7.45, 11.23], [12.06, 7.66, 4.82], [12.57, 6.59, 1.47], [4.59, 6.7, 3.69], [10.0, 0.09, 7.65], [4.73, 9.13, 3.18], [9.88, 12.31, 4.17], [10.73, 10.82, 6.01], [4.89, 5.59, 7.2], [13.03, 9.82, 8.54], [0.73, 0.12, 6.58], [7.55, 6.82, 11.12], [9.48, 13.99, 13.52], [10.32, 9.06, 10.95], [2.98, 0.28, 1.32], [2.87, 0.1, 7.9], [10.47, 9.36, 2.44], [7.95, 1.66, 7.87], [0.39, 11.05, 11.64], [2.17, 5.78, 1.43], [6.94, 9.75, 4.3], [3.2, 12.48, 4.38], [12.55, 3.79, 9.63], [1.12, 8.16, 10.52], [3.76, 2.35, 8.45], [6.79, 12.14, 7.05], [5.89, 1.92, 14.14], [6.76, 0.06, 10.78]], "Sb": [[8.79, 4.56, 0.1], [4.36, 10.05, 0.61], [5.97, 5.01, 9.69], [11.67, 1.21, 1.99], [7.54, 1.05, 5.34], [13.87, 2.9, 3.03], [6.86, 8.64, 13.01], [10.19, 2.73, 10.69], [3.88, 9.43, 7.74], [12.14, 7.22, 11.91], [7.67, 7.11, 1.11], [5.57, 2.41, 3.77], [9.38, 11.62, 8.13], [12.99, 13.27, 11.4], [0.63, 3.65, 0.41]], "Se": [[7.4, 12.21, 4.43], [9.03, 10.04, 12.73], [12.63, 9.53, 3.44], [9.85, 11.58, 1.88], [3.02, 10.11, 4.57], [1.9, 10.83, 0.89], [0.13, 2.43, 6.5], [4.0, 3.49, 6.36], [13.2, 13.1, 7.73], [11.53, 12.45, 13.37], [4.45, 13.48, 6.24], [8.79, 8.02, 9.45], [3.78, 7.61, 13.66], [2.57, 5.46, 3.88], [8.85, 3.95, 7.7], [6.71, 3.79, 12.91], [0.5, 7.51, 1.76], [11.52, 5.76, 3.46], [2.98, 7.12, 7.11], [4.6, 13.19, 2.58], [11.0, 8.12, 0.45], [0.48, 2.72, 10.55], [7.27, 1.58, 1.85], [10.58, 2.02, 13.16], [6.48, 9.58, 6.72], [13.9, 7.17, 6.23], [12.46, 4.72, 0.02], [3.74, 2.52, 0.89], [9.5, 5.61, 12.01], [5.05, 8.71, 9.99], [5.53, 12.35, 9.79], [0.05, 8.83, 12.68]]}}, "density": {"method": "The volume that VASP's r²SCAN+rVV10 gave after the learned potential's quench.", "known_error": "It was about 4% under the measured density in 32 chalcogenide glasses and films.", "g_per_cm3": 4.94}, "thermal_conductivity": {"method": "Calculated by the harmonic theory of Allen and Feldman, in r²SCAN+rVV10 without spin, by our plane-wave PAW DFT code. That relaxed the cell's atoms again at its volume, to 0.003 eV/Å, and found its force constants by perturbation theory, at 300 eV and Γ. They were interpolated to 4×4×4 wavevectors. The long-ranged forces of the Born charges are left out in this cell, where the filled and empty levels at that k-point, which may be a defect's, lie within 0.5 eV, and the levels there are smeared by 0.05 eV. A mode's diffusivity sums its couplings to the others by the heat flux, and we gave that sum's delta function a Gaussian's standard deviation of 0.41 meV, which is four spacings of the lower half of the modes. The modes have Bose–Einstein statistics, and the structure is frozen at every temperature. Anharmonicity, the long free paths of sound waves, any electrons' heat and a film's interfaces are left out.", "known_error": "It usually reads low, and it failed its check on changes. For about 35 chalcogenide glasses and films at room temperature, it gave a median of about 0.75 of the measured value, and 0.6 to 1.15 for eight in ten. Most bulk selenides read about 0.7, as did Ge₂Sb₂Te₅, the best-measured film, while one laboratory's films and two Te-rich glasses mostly read high. It followed the changes among bulk Ge–Ga–Se glasses, but among like tellurides it did worse than assuming none. Other temperatures are unchecked, and many such glasses soften or crystallise below 600 K.", "cautions": ["Some of these results are doubtful; see the notes after them."], "at_300_k_w_per_m_k": 0.18, "along_x_y_and_z_at_300_k_w_per_m_k": [0.174, 0.175, 0.191], "by_temperature_w_per_m_k": {"100 K": 0.163, "150 K": 0.173, "200 K": 0.177, "250 K": 0.179, "300 K": 0.18, "400 K": 0.181, "500 K": 0.182, "600 K": 0.182}, "notes_on_the_results": {"cautions": ["In this cell, some interpolated modes away from Γ are imaginary, and are left out."]}}, "run_times": ["r²SCAN+rVV10 relaxation, perturbation theory and Allen–Feldman sums in our DFT code (103 atoms): 966 s on 16 vCPUs (AMD EPYC)."]}